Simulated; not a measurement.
{"what": "Modifying a surface, as before an etch: added N, on bare Ag(111)", "coverage": "3 N atoms in the cell, which is 3.5 per nm², or 1/4 for each (1×1) cell of the unreconstructed face", "series": "The coverage changes, through 1, 3, 4, 6, 9 and 12 in the cell.", "method": "Plane-wave PAW DFT in our DFT code, with a smooth cutoff centred on 570 eV, a shifted 4×4 mesh, a dipole correction, and Gaussian smearing of 0.2 eV, extrapolated to zero. Slabs and gases were relaxed in r²SCAN+rVV10. RPBE and rev-vdW-DF2 are single points on the r²SCAN+rVV10 structures and lattice, and of those only rev-vdW-DF2 has dispersion. The cell keeps the untreated lattice, so a modified layer can be strained. Energies have no zero-point, thermal or spin–orbit terms, and none is a barrier. Each slab's energy had a search for lower electronic states, spin-polarised ones included. Each gas is the lowest of a few shapes, in each functional's own lowest spin, which needn't be the measured ground state.", "starting_surface": "Ag₆₀, over 86.3 Å². The slab was cut from the bulk crystal, with 5 atomic layers. The lowest 2 are held at the bulk's places.", "search": "Basin hopping with short anneals, on the learned potentials PET-MAD-XS and PET-MAD-S (1.6), which have no spin, tried 6,191 structures, with the added atoms on the surface, in its bonds and beneath it. The lowest structures on like materials and with other added elements were also tried here, first on a learned potential. The surface's own atoms could move, but none was added or lost. A structure didn't count if a molecule had come off, if two like added atoms had bonded, if one lay among the held atoms, or if it stood over 6 Å above the starting top. DFT calculated 16 of them and relaxed 10, with PET-MAD-S choosing the optimiser's steps. DFT ranked them without spin, apart from the few that had a search for lower states. The lowest in this cell needn't be the real surface's form, nor one that it can reach.", "known_errors": "This kind's check against measurements passed for structures, and missed for energies and levels. In r²SCAN+rVV10, 25 bond lengths of adatoms on metals, Si and Ge were off by a mean 1.3% (0.03 Å), and the commonest site was right in all 30 layers, though for I on Ni(100) the lowest structure was a rebuilt one, and not the measured overlayer. It overbound H, O, Cl and I on metals by a mean 12% of the bond to the free atom (0.41 eV in 14 cases, against a mark of 8%), and by 28% in the four with a halogen. On those 14, rev-vdW-DF2 erred by 12% and RPBE by 5%. They take the lowest calculated coverage, which can be below the measured one. In r²SCAN+rVV10, eight changes of a work function, ionisation energy or electron affinity were off by a mean 38% (0.51 eV, against a mark of 25%), and 11 of 12 measured signs were right. The largest error was 87% (2.6 eV), for O on diamond, where the search found a rebuilt layer that the real surface needn't have. Against nine measured enthalpies of reactions among main-group gases, the bare electronic energies were off by a mean 2% (0.16 eV) in r²SCAN+rVV10, 8% in RPBE, 5% in rev-vdW-DF2 and 2% in HSE06. Against four of tungsten's fluorides, which also lack spin–orbit coupling, r²SCAN+rVV10 overbound by a mean 7% (0.9 eV). Removal energies haven't been checked against measurements, and aren't etch rates. They can jump by several eV between coverages, with how well the hole heals. Of about 1,600 whose remaining atoms another calculation also reached, a fifth were over 10% lower with the rest in its lowest known form. RPBE's removal energies can be far below the others'. In one test each on Si, TiN and HfO₂, relaxing the slabs in RPBE at its own volume raised them by 1, 5 and 19% (up to 0.65 eV), which closed under a fifth of that difference. A second search, twice as hard and from another seed, ended over 0.05 eV a cell above or below the first in 3 of 78 plain overlayers, and in 33 of 76 rebuilt layers. Those 33 differed by a median 3% of the mean reaction energy (0.04 eV), and four by over 10%. On the same structures and one k-point, VASP differed from our DFT code by a mean 0.7% in both 173 reaction energies (0.01 eV) and 100 removal energies (0.03 eV). Lower structures can still have been missed. A rebuilt layer's shift of levels depends on the structure that its search ended in, which all the methods share. In 76 such layers a second search moved it by a mean 22% (0.24 eV) in r²SCAN+rVV10, and by up to 2 eV, with a change of sign. It moved 78 plain overlayers' shifts by a mean 4%, and seven of those by 0.05 to 0.5 eV. ", "lowest_structure_in_r²SCAN+rVV10": "Back bonds broken in the cell: 5. Added atoms that lie beneath a neighbour: 1.", "reaction_energies_eV (negative is downhill)": [{"reaction": "1/2 N₂(g) → N(surface)", "mean_from_the_starting_surface": {"r²SCAN+rVV10": 2.67, "RPBE": 3.22, "rev-vdW-DF2": 2.73}, "methods_on_its_sign": "they agree", "mean_from_1_to_3_in_the_cell": {"r²SCAN+rVV10": 2.57, "RPBE": 3.17, "rev-vdW-DF2": 2.66}}, {"reaction": "N(g) → N(surface)", "mean_from_the_starting_surface": {"r²SCAN+rVV10": -2.12, "RPBE": -1.84, "rev-vdW-DF2": -2.43}, "methods_on_its_sign": "they agree"}, {"reaction": "NH₃(g) → N(surface) + 3/2 H₂(g)", "mean_from_the_starting_surface": {"r²SCAN+rVV10": 3.67, "RPBE": 4.03, "rev-vdW-DF2": 3.57}, "methods_on_its_sign": "they agree"}], "taking_off_an_atom": {"about": "The energy to take one atom of the surface into the gas, alone or with ligands from within 5 Å. PET-MAD-S ranked up to 12 unlike atoms that have enough within that reach, mostly with only their own and the nearest others, and DFT relaxed what the easiest of those left behind. That had no further search, so each value is an upper bound on its reaction's energy in this cell. A lone atom was taken from a modified site. Bonds and moves are net changes, since a like atom can drop into the hole. Only these products were tried.", "from_this_surface": [{"leaves_as": "Ag(g)", "its_unpaired_electrons_in_r²SCAN+rVV10": 1, "energy_eV": {"r²SCAN+rVV10": 3.13, "RPBE": 1.87, "rev-vdW-DF2": 2.71}, "methods_on_the_sign": "they agree", "bonds_cut": {"Ag–Ag": 8, "Ag–N": 1}, "net_bonds_gained_by_the_rest": {"Ag–N": 1, "Ag–Ag": -1}, "atoms_tried": 9, "largest_move_of_the_rest_Å": 1.49, "doubts": ["Some of these results are doubtful; see the notes after them."], "notes_on_the_results": {"doubts": ["It's magnetic in r²SCAN+rVV10 (0.7 μB over all atoms) but hardly or not at all in RPBE, so that may be r²SCAN's known excess of magnetism."]}}], "from_the_starting_surface": [{"leaves_as": "Ag(g)", "its_unpaired_electrons_in_r²SCAN+rVV10": 1, "energy_eV": {"r²SCAN+rVV10": 3.88, "RPBE": 2.57, "rev-vdW-DF2": 3.41}, "methods_on_the_sign": "they agree", "bonds_cut": {"Ag–Ag": 9}, "atoms_tried": 1, "largest_move_of_the_rest_Å": 0.06}]}, "the_modified_layer": {"about": "All in r²SCAN+rVV10, as means over each group. For the surface's own atoms, two numbers are the values before and after the modification. Bonds are judged by distance. A back bond joins two of the starting surface's atoms, other than H and terminal groups, and counts as broken once it's 25% longer or another atom has gone into it. ICOHP (more negative for a stronger covalent bond, and not a bond energy) and the bond order ICOBI come from our DFT code's own, still provisional projection, and compare only between bonds of the same elements. Bader's charges are left out where their basins are in doubt. Löwdin's depend on the projection, and show only trends.", "added_atoms": [{"atoms": "2 N, bonded to 4 Ag", "height_over_those_Å": 0.7, "Bader_charge_e": -0.92, "Löwdin_charge_e": -1.09, "N–Ag": {"length_Å": 2.123, "range_Å": [2.07, 2.19], "ICOHP_eV": -2.4, "ICOBI": 0.37}}, {"atoms": "1 N, bonded to 5 Ag, with at least one of those over 0.6 Å above it", "height_over_those_Å": 0.03, "Bader_charge_e": -1.02, "Löwdin_charge_e": -1.21, "N–Ag": {"length_Å": 2.187, "range_Å": [2.07, 2.26], "ICOHP_eV": -1.95, "ICOBI": 0.3}}], "lowest_and_highest_added_atom_over_the_starting_top_Å": [-0.33, 1.02], "mean_distance_to_the_nearest_like_added_atom_Å": {"N": 4.13}, "the_surface's_atoms": [{"atoms": "7 Ag, bonded to 1 N of the added atoms", "rise_Å": 0.02, "Bader_charge_e": [-0.02, 0.17], "change_of_Löwdin_charge_e": 0.25, "back_bonds_an_atom": {"before": 9.4, "kept": 9.0, "broken": 0.4}, "kept_back_bonds": {"to": "Ag", "length_Å": [2.881, 2.899], "ICOHP_eV": [-0.61, -0.59], "ICOBI": [0.096, 0.088]}}, {"atoms": "3 Ag, bonded to 2 N of the added atoms", "rise_Å": 0.46, "Bader_charge_e": [-0.02, 0.39], "change_of_Löwdin_charge_e": 0.46, "back_bonds_an_atom": {"before": 9.0, "kept": 7.3, "broken": 1.7}, "kept_back_bonds": {"to": "Ag", "length_Å": [2.881, 2.958], "ICOHP_eV": [-0.62, -0.41], "ICOBI": [0.1, 0.054]}}], "broken_back_bonds_in_the_cell": 5, "the_cell's_net_and_summed_absolute_moments_μB": {"after": [0.41, 0.5]}}, "levels_eV": {"work_function_before_and_after": {"r²SCAN+rVV10": [4.5, 4.91], "RPBE": [4.26, 4.66], "rev-vdW-DF2": [4.74, 5.13]}, "its_change": {"r²SCAN+rVV10": 0.41, "RPBE": 0.4, "rev-vdW-DF2": 0.39}}, "other_structures": {"others_that_r²SCAN+rVV10_relaxed_to_within_0.01_to_0.2_eV_a_cell": 7, "some_with_other_sites_or_bonds (which needn't be the next lowest)": [{"r²SCAN+rVV10_energy_above_this_one_eV_a_cell": 0.14, "added_atoms": "2 N bonded to 6 Ag, with at least one of those over 0.6 Å above it; 1 N bonded to 3 Ag, in an hcp hollow. Broken bonds of the surface's own: 0."}, {"r²SCAN+rVV10_energy_above_this_one_eV_a_cell": 0.45, "added_atoms": "3 N bonded to 3 Ag, in an fcc hollow. Broken bonds of the surface's own: 0."}]}, "structure": {"about": "Relaxed in r²SCAN+rVV10, in Cartesian Å, and without its 36 deepest atoms.", "cell": [[9.985, 0.0, 0.0], [-4.993, 8.648, 0.0], [0.0, 0.0, 29.0]], "added": ["N 7.74 1.95 12.41", "N 5.27 5.26 12.35", "N -0.72 5.55 11.07"], "others": ["Ag 6.15 3.29 12.17", "Ag -1.15 3.66 11.81", "Ag -2.88 5.85 11.57", "Ag -0.66 7.62 11.47", "Ag 6.69 0.30 11.46", "Ag 4.27 6.99 11.44", "Ag 9.34 1.04 11.43", "Ag 3.71 4.30 11.37", "Ag 4.09 1.60 11.35", "Ag -3.21 8.61 11.34", "Ag 1.50 5.86 11.33", "Ag 1.48 2.82 11.33", "Ag 5.82 4.31 9.19", "Ag 8.31 2.83 9.11", "Ag 3.33 8.59 9.07", "Ag -4.13 7.16 9.07", "Ag 5.81 1.49 9.06", "Ag 0.80 4.31 9.03", "Ag 0.86 7.30 9.02", "Ag 3.29 5.76 9.01", "Ag -1.62 5.75 9.01", "Ag 0.81 1.38 9.00", "Ag 3.35 0.02 8.99", "Ag 3.26 2.90 8.99"]}, "run_times": ["r²SCAN+rVV10 relaxation of the starting surface in our DFT code, with other functionals' single points (60 atoms): 1,035 s on 16 vCPUs (AMD EPYC).", "r²SCAN+rVV10 relaxations of a gas in our DFT code, with other functionals' single points, 5 runs (1 to 4 atoms): 29 to 352 s each on 8 vCPUs (AMD EPYC, Intel Xeon).", "r²SCAN+rVV10 relaxations with the treatment undone, in our DFT code (60 atoms): 235 s on 32 vCPUs (AMD EPYC 9755).", "r²SCAN+rVV10 relaxations of the surfaces that products leave behind, in our DFT code, with other functionals' single points, 2 runs (59 to 62 atoms): 558 to 1,781 s each on 32 vCPUs (AMD EPYC).", "basin hopping on the learned potentials PET-MAD-XS and PET-MAD-S (1.6), 2 runs (63 atoms): 558 to 603 s each on 16 vCPUs (Intel Xeon).", "r²SCAN+rVV10 relaxations of a coverage's candidates in our DFT code, with other functionals' single points (63 atoms): 5,255 s on 32 vCPUs (Intel Xeon).", "relaxations with a learned potential, and not DFT, 2 runs (63 atoms): 1 s each on one shared H100."]}